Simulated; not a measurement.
{"formula": "Na3VO3S", "space_group": "R3c", "property": "effective masses", "method": {"name": "r²SCAN without spin–orbit coupling or phonons, as the bare bands' conductivity masses, averaged over each edge's carriers at 300 K", "program": "The DFT code and BoltzTraP2 26.3.1"}, "notes": ["A carrier's mass is the harmonic mean over directions.", "The distance to the next band is the least at one k-point, among the states within 0.1 eV of the edge.", "The remaining notes are on the crystal's structure and ground state.", "In a chromate or an alkali metal's vanadate, the gap in r²SCAN can be too wide, as four were by 15 to 23% in our tests."], "caution": "Some of these results are doubtful; see the notes after them.", "values": {"electron_mass_mₑ": 7.5, "electron_masses_by_direction_mₑ": {"in the ab plane": 8.2, "along c": 6.3}, "electron_density_of_states_mass_mₑ": 9.5, "effective_density_of_conduction_states_at_300_K_per_cm3": 7.4e+20, "conduction_bottom_at": "Γ", "distance_to_the_next_conduction_band_eV": 0.0, "hole_mass_mₑ": 5.8, "hole_masses_by_direction_mₑ": {"in the ab plane": 17, "along c": 2.5}, "hole_density_of_states_mass_mₑ": 12, "effective_density_of_valence_states_at_300_K_per_cm3": 1e+21, "valence_top_at": "Γ", "distance_to_the_next_valence_band_eV": 0.0}, "structure": {"cell": {"a": 8.51, "c": 12.164}, "sites": [["Na", "18b", -0.0003, 0.309, 0], ["V", "6a", 0, 0, 0.2176], ["O", "18b", 0.0002, 0.1888, 0.1742], ["S", "6a", 0, 0, 0.4009]], "relaxed_in": "r²SCAN", "starting_structure": "a calculated one from the Materials Project"}, "ground_state": {"method": "r²SCAN", "program": "dft", "energy_above_hull_meV_per_atom": 0, "magnetic_order": "none"}, "notes_on_the_results": {"notes": ["Two bands meet at the conduction bottom.", "Two bands meet at the valence top."], "on_the_method": {"known_error": "We have no test on bands as narrow as its electrons' and holes', whose masses depend strongly on the functional, and whose real carriers often hop as small polarons."}}, "run_times": {"this_property": ["r²SCAN single point with band energies (16 atoms, 50 k-points, bands at 31 k-points): 19 s on 4 vCPUs (AMD EPYC).", "r²SCAN single point with band energies, 4 runs (16 atoms, 50 k-points): from 17 s (bands at 165 k-points) to 24 s (bands at 320 k-points) on 16 vCPUs (AMD EPYC), summing to 85 s.", "BoltzTraP2, band interpolation and Boltzmann transport (16 atoms, 8 bands, 345 irreducible k-points): 7 s on 4 vCPUs (AMD EPYC).", "Together these used 24 vCPU-minutes."]}}